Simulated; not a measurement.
{"formula": "Ir2Zn6Ga", "space_group": "C2/m", "property": "electric field gradients and quadrupole couplings", "method": {"name": "r²SCAN", "program": "dft", "known_error": "These runs use's own PAW data, which differ from the ground state's."}, "notes": ["The gradients are for atoms at rest. Vzz is the tensor's principal value of largest size. A coupling is the size of eQVzz/h, for the isotope's tabulated quadrupole moment Q (Stone, IAEA, INDC(NDS)-0833, 2021). A site's number counts its element's sites in the structure's order.", "Spin–orbit coupling is left out, which can move the gradients at and beside Ir. In our tests it moved some heavy elements' by next to nothing, and Bi's in Bi₂Se₃ by over half."], "caution": "Some of these results are doubtful; see the notes after them.", "values": {"sites": {"Ir": {"Vzz_1e21_V_per_m2": -10.9, "asymmetry": 0.69, "Vzz_axis": "at 85° to its shortest bond (to Ga)", "isotope": "191Ir", "quadrupole_coupling_size_MHz": 216, "highest_NQR_line_MHz": 116}, "Zn1": {"Vzz_1e21_V_per_m2": -2.49, "asymmetry": 0.71, "isotope": "67Zn", "quadrupole_coupling_size_MHz": 7.35, "highest_NQR_line_MHz": 2.04}, "Zn2": {"Vzz_1e21_V_per_m2": -3.71, "asymmetry": 0.98, "isotope": "67Zn", "quadrupole_coupling_size_MHz": 10.9, "highest_NQR_line_MHz": 2.9}, "Zn3": {"Vzz_1e21_V_per_m2": -4.22, "asymmetry": 0.54, "isotope": "67Zn", "quadrupole_coupling_size_MHz": 12.5, "highest_NQR_line_MHz": 3.56}, "Ga": {"Vzz_1e21_V_per_m2": 13.1, "asymmetry": 0.4, "isotope": "69Ga", "quadrupole_coupling_size_MHz": 54.1, "highest_NQR_line_MHz": 27.8}}}, "structure": {"cell": {"a": 11.973, "b": 3.792, "c": 5.858, "beta": 110.37}, "sites": [["Ir", "4i", 0.4466, 0, 0.6957], ["Zn", "4i", 0.1046, 0, 0.6524], ["Zn", "4i", 0.2268, 0, 0.3444], ["Zn", "4i", 0.326, 0, 0.9989], ["Ga", "2a", 0, 0, 0]], "relaxed_in": "r²SCAN", "starting_structure": "a calculated one from the Alexandria database"}, "ground_state": {"method": "r²SCAN", "program": "dft", "energy_above_hull_meV_per_atom": 87, "magnetic_order": "none"}, "notes_on_the_results": {"notes": ["By Löwdin's projections in the DFT code, Ir's d orbitals hold 8.49 electrons, and dxy + dx²−y² − (dxz + dyz)/2 − dz² is −0.10, with z along the axis of Vzz. These counts move charge from anions to cations, so they compare only between sites with like neighbours, and to about 0.03 electron. A positive imbalance makes Vzz more positive, but uneven p orbitals, which aren't counted, often outweigh it.", "The gradient at Ir is less sure than the known error says.", "At Zn1, Zn2, Zn3 and Ga, a coarser mesh of k-points may change the gradient by up to a quarter, or by 0.04 × 10²¹ V/m² where it is small.", "Where the asymmetry is near 1, Vzz's sign and axis say little."]}, "run_times": {"this_property": ["r²SCAN single point with electric field gradients (9 atoms, 3,430 k-points): 28 s on 16 vCPUs (Intel Xeon).", "r²SCAN single point with electric field gradients on a coarser k-mesh as a check (9 atoms, 1,620 k-points): 49 s on 4 vCPUs (Intel Xeon).", "r²SCAN single point (9 atoms, 784 k-points): 15 s on 16 vCPUs (AMD EPYC).", "Together these used 15 vCPU-minutes."]}}